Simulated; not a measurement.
{"formula": "YIrInGa4", "space_group": "P4/mmm", "property": "relaxed structure and formation energy", "method": {"name": "r²SCAN", "program": "dft", "known_error": "On alloys and other crystals with few anions or none in our tests, it missed measured formation enthalpies by 0.05 eV per atom and volumes by 1.5% on average. Its competing phases and elements may have used any of our builds. Put on one zero, their energies agreed within 0.13 meV per atom in nine of ten, but about one magnetic run in fifty ended in another state."}, "notes": ["A learned potential took the relaxation's first steps, and DFT finished it. No distortion of lower symmetry was looked for, except any that an order of spins or orbitals brings, so the crystal may be unstable against one.", "The values with spin–orbit coupling rest on a further run, with no atom moved. All the others leave it out.", "The hull is built from a list of measured and predicted phases of these elements, in the same method. Most of those were relaxed by a learned potential and then loosely by DFT, which in a few left the potential's cell as it was.", "In our tests the cohesive energies of 22 transition metals missed by 0.4 eV per atom on average, and a compound carries its elements' errors in proportion.", "The states at the Fermi level are averaged over about 0.1 eV.", "The formation energy is relative to hcp Y (ferromagnetic in r²SCAN, unlike the real metal; the moments lower that metal by about 40 meV per Y atom), fcc Ir, tetragonal In and α-Ga.", "Our list of phases has no other structure of this formula, so none was compared."], "values": {"formation_energy_eV_per_atom": -0.582, "energy_above_hull_meV_per_atom": 29, "cohesive_energy_eV_per_atom": 4.15, "band_gap_eV": 0.0, "states_at_fermi_level_per_eV_per_atom": 0.25, "unenhanced_sommerfeld_coefficient_mJ_per_K2_per_mol_of_atoms": 0.59, "density_g_per_cm3": 8.43, "volume_Å3_per_atom": 18.99, "magnetic_order": "none", "formation_energy_with_spin_orbit_eV_per_atom": -0.579, "band_gap_with_spin_orbit_eV": 0.0, "states_at_fermi_level_with_spin_orbit_per_eV_per_atom": 0.25, "dimensions_of_bonding": 3, "is_polar": false, "nearest_neighbours_Å": {"Ir–Ga": 2.56, "In–Ga": 3.05, "Y–Ga": 3.05}, "neighbours": {"Y": "8 Ga at 3.05 Å and 4 In at 3.12 Å", "Ir": "8 Ga at 2.56 Å [cube]", "In": "8 Ga at 3.05 Å and 4 Y at 3.12 Å [cuboctahedron]", "Ga": "2 Ir at 2.56 Å, 5 Ga (1 at 2.62 and 4 at 3.12 Å), 2 Y at 3.05 Å and 2 In at 3.05 Å"}, "shortest_distances_of_other_pairs_Å": {"Y–Ir": 3.42}, "lowest_mixture_of_other_formulas": [{"formula": "Y4Ir3Ga16", "space_group": "P4/mmm", "share_of_atoms": 0.469, "formation_energy_eV_per_atom": -0.671, "structure_is_by_analogy": true}, {"formula": "Y2Ir3Ga9", "space_group": "Cmcm", "share_of_atoms": 0.381, "formation_energy_eV_per_atom": -0.739, "structure_is_from": "the Materials Project"}, {"formula": "In", "share_of_atoms": 0.122}, {"formula": "YIn3", "space_group": "Pm-3m", "share_of_atoms": 0.027, "formation_energy_eV_per_atom": -0.528, "structure_is_from": "the Materials Project"}], "energy_above_that_mixture_meV_per_atom": 29}, "structure": {"cell": {"a": 4.407, "c": 6.844}, "sites": [["Y", "1a", 0, 0, 0], ["Ir", "1b", 0, 0, 0.5], ["In", "1c", 0.5, 0.5, 0], ["Ga", "4i", 0, 0.5, 0.3084]], "relaxed_in": "r²SCAN", "before_relaxation": {"source": "a calculated one from the Open Quantum Materials Database", "space_group": "P4/mmm", "cell": {"a": 4.433, "c": 6.888}, "sites": [["Y", "1a", 0, 0, 0], ["Ir", "1b", 0, 0, 0.5], ["In", "1c", 0.5, 0.5, 0], ["Ga", "4i", 0, 0.5, 0.3068]]}}, "notes_on_the_results": {"notes": ["No lower state came from starting with parallel or opposed spins."]}, "run_times": {"relaxation_and_ground_state": ["The learned potential PET-MAD, first guess at the structure, which DFT may not use (7 atoms): 14 s on 4 vCPUs (AMD EPYC).", "r²SCAN single point, 9 runs: from 4 s (7 atoms, 256 k-points, light settings) to 69 s (14 atoms, 128 k-points, spin-polarised, light settings) on 4 vCPUs, summing to 4.4 min.", "r²SCAN relaxation (7 atoms, 294 k-points, 4 steps): 6 s on 4 vCPUs (AMD EPYC).", "r²SCAN relaxation (7 atoms, 640 k-points, 4 steps): 4 s on 16 vCPUs (AMD EPYC).", "r²SCAN single point with band energies (7 atoms, 384 k-points, bands at 160 k-points): 10 s on 4 vCPUs (AMD EPYC).", "r²SCAN single point with density of states (7 atoms, 245 k-points, 1,960-point k-mesh for the density of states): 9 s on 4 vCPUs (AMD EPYC).", "r²SCAN+SOC single point with density of states (7 atoms, 245 k-points, 1,960-point k-mesh for the density of states): 43 s on 16 vCPUs (Intel Xeon).", "Together these used 33 vCPU-minutes."]}}